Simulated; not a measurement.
{"material": "amorphous SiO₂/largely crystalline HfO₂ with an oxide layer of 75% Al and 25% Eu", "family": "dipole layers between amorphous silica and largely crystalline hafnia", "design": {"dopant": "Eu", "codopant": "Al", "share": 75}, "added_cations_1e14_per_cm2": {"Al": 5.44, "Eu": 1.81}, "method": "Learned potentials made this structure. NEP89 quenched the two films, and PET-MAD relaxed them, and then, with every mass set to 25 u, melted the middle of the stack at 5000 K, held it at 3200 K for 4.5 ps, cooled it to 1400 K in 9 ps and then to 100 K, and relaxed it. r²SCAN in VASP at 420 eV (PAW, Γ point, dipole correction) then relaxed it for up to 12 steps, towards 0.12 eV/Å. Atoms tagged 0 stayed where the potentials put them, and those tagged 2 moved as one body. A threshold shift is the vacuum step of a blank, which is the same stack with a layer of HfO₂, less this stack's. The learned potential is poor for open 4f shells, so it melted Y in place of Eu, and only the DFT relaxation tells the two apart. There Eu is trivalent, with its 4f electrons held in the core, so their levels are left out of the gap. Our DFT code has no PAW file of Eu, Gd or Yb with 4f in the core, so VASP calculated these cells. The undoped ones are our DFT code's.", "check_against_measurements": "This method missed its check: for six elements, differences between mean shifts were 0.32 V off, where 0.25 was allowed and predicting no change gives 0.44. That supports a large change's direction, and not its size. The other quantities are unchecked. Measured with Al alone, in other stacks: +40 mV for each 10¹⁴/cm² (Suarez-Segovia et al., IEEE Electron Device Letters), and +0.12 V for 0.56 nm of its oxide (Zheng et al., IEEE Transactions on Electron Devices, 2022). No measured shift was compared for Eu.", "limits": "There is no silicon channel, gate metal or fixed charge, and the layer was put at the interface by hand. The potentials have no explicit long-range electrostatics. PET-MAD's energies favour large dipoles more than r²SCAN's do, so it probably exaggerates differences between layers. The slab's free faces can set its gap. The melt's height is fixed by an assumed volume for each oxide, which the added thickness mostly repeats.", "note": "This is one small glass. Its step scatters from glass to glass by 0.6 to 1.2 V, depending on the layer, so only the mean of many is a prediction. A state's shares are of its weight inside VASP's PAW spheres, and another division would give other shares.", "zero_of_the_shifts": "The blank only adds HfO₂ to HfO₂, which should shift nothing, yet its vacuum step lies 0.26 ± 0.05 V from that of the stack with no layer, for an unknown cause. So the zero of these shifts is unsure by about that much, and those from the blank were mostly more negative than the measured ones.", "threshold_shift_of_all_cells_V": {"mean": 0.061, "standard_error": 0.088, "cells": 125, "mean_from_the_stack_with_no_layer": 0.329}, "r2SCAN": {"vacuum_step_hafnia_less_silica_eV": -2.115, "slab_gap_eV": 3.55, "highest_filled_state_shares": {"O": 0.92, "Si": 0.01, "Hf": 0.0, "Al": 0.0, "Eu": 0.08}, "lowest_empty_state_shares": {"O": 0.13, "Si": 0.0, "Hf": 0.86, "Al": 0.0, "Eu": 0.0}, "threshold_shift_V": 0.254, "largest_force_left_eV_per_angstrom": 0.081, "dopants": {"Al": {"effective_coordination_number": 4.17, "oxygen_bond_angstrom": 1.79, "share_of_its_oxygens_on_Si": 0.35, "share_of_its_oxygens_on_Hf": 0.7}, "Eu": {"effective_coordination_number": 5.4, "oxygen_bond_angstrom": 2.309, "share_of_its_oxygens_on_Si": 0.08, "share_of_its_oxygens_on_Hf": 0.83}}, "Si_O_Si_bridges": 43, "oxygens_on_one_Si": 10, "O_O_bonds": 0}, "structure_from_the_learned_potentials": {"cell_angstrom": [10.5, 10.5, 29.0], "elements": "O O O O Si O Si O O O O O Si O O Si Si Si O Si Si O O O Si O Si O O Si O O O Si O O O O O Si Si O O Si O O O O O Si Si O O O O O O Si Si O Si O O O Si Si O O Si O O Si O Hf Hf O O O O O O O O O O O O Hf O O Hf Hf O O O Hf Hf O O Hf O Hf Hf O Hf Hf Hf Hf O O Hf O Hf O O O O O O O O O O Hf O O O O Hf Hf Hf Hf O O O O Hf O Hf O O Hf O O Al O O O O Eu Al O Eu O O O Al Al O O O Al O Al", "tags": "01001111001000010100011011110001001000001110110010001011111100011010110121211222221112211222122211121112112111222212111121112122211212222221211111111111111111111111", "positions_angstrom": [[7.958, 3.794, 7.845], [6.345, 8.731, 10.2], [5.118, 6.359, 5.545], [9.864, 5.05, 6.294], [2.855, 9.75, 9.714], [0.528, 2.864, 9.707], [2.94, 2.986, 11.448], [6.369, 0.426, 12.9], [9.252, 0.925, 7.997], [0.346, 1.408, 5.864], [4.459, 2.363, 11.493], [6.62, 9.999, 7.859], [1.799, 3.466, 8.808], [5.679, 4.941, 7.634], [5.818, 0.955, 5.686], [1.085, 8.553, 11.86], [1.825, 1.175, 6.541], [7.029, 7.798, 11.346], [1.164, 7.209, 6.752], [4.845, 2.131, 6.237], [5.746, 4.946, 6.001], [6.168, 3.786, 9.876], [7.088, 2.631, 11.911], [1.703, 10.051, 6.547], [0.932, 1.444, 10.386], [5.673, 7.083, 11.901], [5.448, 5.995, 13.05], [5.347, 4.589, 12.268], [5.318, 7.782, 7.875], [0.31, 5.913, 7.326], [3.46, 8.271, 6.2], [5.073, 3.772, 15.089], [8.858, 8.914, 9.026], [5.643, 9.071, 8.808], [2.485, 9.015, 11.148], [2.117, 8.838, 8.625], [7.311, 4.863, 5.537], [4.976, 3.59, 5.485], [1.847, 2.175, 7.829], [2.095, 8.552, 7.027], [9.396, 7.509, 9.661], [0.461, 9.779, 12.73], [7.727, 0.568, 10.339], [9.296, 1.217, 6.367], [6.698, 5.895, 14.035], [2.954, 3.642, 9.905], [4.357, 10.012, 9.126], [9.771, 6.56, 8.352], [8.137, 6.895, 10.492], [6.4, 3.652, 8.318], [5.002, 7.804, 6.275], [8.697, 2.614, 5.791], [0.115, 7.814, 10.771], [8.28, 0.032, 5.818], [10.275, 0.33, 10.282], [8.973, 1.013, 12.566], [2.732, 4.148, 12.517], [8.941, 0.049, 9.36], [7.481, 1.041, 11.927], [3.649, 9.183, 14.651], [6.719, 10.214, 6.222], [3.318, 1.574, 5.963], [5.481, 2.404, 7.747], [1.699, 1.934, 11.752], [9.895, 0.178, 13.572], [8.514, 4.124, 6.349], [2.224, 0.704, 9.726], [6.064, 8.851, 5.597], [5.77, 3.342, 11.358], [7.804, 8.405, 12.609], [1.253, 4.799, 8.059], [0.658, 6.762, 14.477], [6.334, 2.311, 21.691], [9.026, 9.351, 19.332], [7.799, 2.308, 23.084], [10.236, 7.544, 19.876], [10.16, 4.005, 19.665], [1.081, 5.811, 21.695], [1.082, 9.316, 21.691], [1.084, 2.314, 21.701], [9.057, 9.324, 21.494], [3.845, 7.565, 23.45], [7.787, 0.401, 18.779], [0.065, 9.328, 18.007], [7.091, 5.303, 16.691], [6.652, 4.056, 23.513], [3.808, 9.325, 21.495], [1.126, 0.663, 18.207], [5.118, 5.934, 17.926], [3.844, 4.063, 23.461], [5.221, 7.559, 21.985], [7.804, 5.808, 23.083], [3.182, 2.004, 14.196], [1.407, 7.564, 23.503], [9.06, 2.312, 21.502], [5.215, 0.561, 21.983], [3.069, 4.133, 14.431], [4.578, 0.53, 16.506], [7.194, 8.065, 15.699], [10.466, 0.564, 21.986], [5.064, 0.453, 19.881], [6.496, 7.426, 17.331], [3.985, 9.21, 19.326], [6.657, 7.559, 23.509], [3.768, 6.003, 19.409], [6.245, 4.118, 18.129], [7.804, 9.313, 23.08], [3.88, 2.083, 19.407], [10.175, 0.666, 19.824], [1.853, 0.434, 16.311], [2.554, 5.811, 23.08], [6.331, 9.31, 21.695], [2.552, 2.312, 23.089], [9.091, 4.063, 23.457], [9.632, 7.101, 14.405], [1.4, 0.561, 23.512], [0.032, 1.364, 14.553], [2.484, 7.651, 19.617], [5.038, 7.538, 19.928], [7.909, 2.89, 17.544], [9.091, 0.56, 23.458], [2.339, 5.688, 18.022], [2.15, 2.554, 18.545], [9.082, 5.873, 19.348], [6.648, 0.561, 23.509], [7.775, 3.144, 14.837], [3.842, 0.564, 23.457], [1.403, 4.065, 23.515], [10.469, 7.564, 21.981], [8.858, 2.335, 19.237], [1.29, 7.525, 17.975], [10.468, 4.061, 21.989], [4.032, 6.261, 13.926], [9.058, 5.814, 21.497], [9.096, 7.565, 23.451], [3.811, 5.809, 21.497], [2.553, 9.316, 23.079], [3.809, 2.316, 21.503], [5.216, 4.058, 21.988], [10.155, 2.012, 17.549], [6.332, 5.807, 21.698], [8.628, 1.819, 15.916], [7.939, 7.59, 18.74], [7.039, 0.76, 16.113], [8.267, 8.256, 14.316], [2.926, 8.841, 17.537], [4.658, 4.071, 19.758], [10.252, 6.039, 17.739], [5.467, 2.234, 18.122], [0.922, 4.099, 17.594], [1.7, 1.689, 15.085], [1.772, 3.277, 15.811], [5.34, 1.411, 14.568], [5.652, 9.192, 17.957], [9.037, 9.851, 14.642], [1.307, 5.316, 14.488], [6.734, 4.545, 15.115], [2.991, 7.665, 14.318], [7.596, 4.369, 19.539], [1.606, 7.52, 15.636], [1.548, 7.523, 13.12], [3.317, 9.899, 16.179], [2.622, 0.296, 19.441], [6.084, 0.481, 17.62]]}, "structure_after_r2SCAN": {"cell_angstrom": [10.5, 10.5, 29.0], "elements": "O O O O Si O Si O O O O O Si O O Si Si Si O Si Si O O O Si O Si O O Si O O O Si O O O O O Si Si O O Si O O O O O Si Si O O O O O O Si Si O Si O O O Si Si O O Si O O Si O Hf Hf O O O O O O O O O O O O Hf O O Hf Hf O O O Hf Hf O O Hf O Hf Hf O Hf Hf Hf Hf O O Hf O Hf O O O O O O O O O O Hf O O O O Hf Hf Hf Hf O O O O Hf O Hf O O Hf O O Al O O O O Eu Al O Eu O O O Al Al O O O Al O Al", "tags": "01001111001000010100011011110001001000001110110010001011111100011010110121211222221112211222122211121112112111222212111121112122211212222221211111111111111111111111", "positions_angstrom": [[7.958, 3.794, 7.845], [6.337, 8.703, 10.206], [5.118, 6.359, 5.545], [9.864, 5.05, 6.294], [2.877, 9.734, 9.704], [0.537, 2.849, 9.716], [2.991, 2.919, 11.399], [6.539, 0.229, 12.853], [9.252, 0.925, 7.997], [0.346, 1.408, 5.864], [4.492, 2.258, 11.34], [6.62, 9.999, 7.859], [1.799, 3.466, 8.808], [5.679, 4.941, 7.634], [5.818, 0.955, 5.686], [1.21, 8.382, 11.78], [1.825, 1.175, 6.541], [7.094, 7.772, 11.31], [1.164, 7.209, 6.752], [4.845, 2.131, 6.237], [5.746, 4.946, 6.001], [6.251, 3.754, 9.886], [7.099, 2.514, 11.941], [1.703, 10.051, 6.547], [0.949, 1.422, 10.37], [5.806, 6.986, 11.92], [5.641, 5.839, 13.014], [5.362, 4.444, 12.261], [5.318, 7.782, 7.875], [0.31, 5.913, 7.326], [3.46, 8.271, 6.2], [5.34, 3.644, 15.092], [8.858, 8.914, 9.026], [5.643, 9.071, 8.808], [2.588, 8.925, 11.104], [2.117, 8.838, 8.625], [7.311, 4.863, 5.537], [4.976, 3.59, 5.485], [1.847, 2.175, 7.829], [2.095, 8.552, 7.027], [9.415, 7.496, 9.638], [0.586, 9.602, 12.649], [7.759, 0.548, 10.297], [9.296, 1.217, 6.367], [6.971, 5.627, 13.866], [2.962, 3.637, 9.889], [4.357, 10.012, 9.126], [9.771, 6.56, 8.352], [8.158, 6.856, 10.439], [6.4, 3.652, 8.318], [5.002, 7.804, 6.275], [8.697, 2.614, 5.791], [0.177, 7.722, 10.713], [8.28, 0.032, 5.818], [10.312, 0.294, 10.247], [9.1, 0.933, 12.48], [2.817, 4.068, 12.488], [8.972, 0.035, 9.334], [7.579, 0.947, 11.888], [3.981, 8.995, 14.485], [6.719, 10.214, 6.222], [3.318, 1.574, 5.963], [5.481, 2.404, 7.747], [1.729, 1.893, 11.739], [10.083, 0.098, 13.423], [8.514, 4.124, 6.349], [2.244, 0.684, 9.724], [6.064, 8.851, 5.597], [5.807, 3.221, 11.318], [7.964, 8.375, 12.519], [1.253, 4.799, 8.059], [0.875, 6.58, 14.368], [6.672, 1.994, 21.366], [9.37, 9.029, 19.051], [8.136, 1.992, 22.759], [10.582, 7.245, 19.58], [10.447, 3.71, 19.382], [1.419, 5.494, 21.369], [1.419, 8.999, 21.366], [1.422, 1.997, 21.376], [9.394, 9.007, 21.168], [4.183, 7.248, 23.125], [8.126, 0.106, 18.637], [0.378, 9.036, 17.725], [7.522, 5.059, 16.502], [6.989, 3.74, 23.188], [4.146, 9.008, 21.17], [1.488, 0.347, 17.918], [5.411, 5.641, 17.6], [4.181, 3.746, 23.136], [5.559, 7.242, 21.659], [8.141, 5.491, 22.758], [3.531, 1.853, 13.965], [1.744, 7.247, 23.178], [9.397, 1.995, 21.177], [5.553, 0.244, 21.658], [3.358, 3.974, 14.339], [4.759, 0.332, 16.596], [7.447, 7.857, 15.505], [10.803, 0.247, 21.661], [5.427, 0.139, 19.518], [6.808, 7.129, 17.108], [4.276, 8.894, 19.038], [6.994, 7.242, 23.184], [4.078, 5.69, 19.088], [6.579, 3.861, 17.88], [8.141, 8.996, 22.755], [4.187, 1.781, 19.057], [10.555, 0.341, 19.544], [2.131, 0.178, 15.989], [2.891, 5.494, 22.755], [6.668, 8.994, 21.369], [2.89, 1.996, 22.763], [9.429, 3.746, 23.132], [9.881, 7.049, 14.247], [1.737, 0.244, 23.187], [0.31, 1.251, 14.339], [2.816, 7.337, 19.35], [5.355, 7.211, 19.623], [8.298, 2.636, 17.357], [9.428, 0.244, 23.133], [2.623, 5.413, 17.726], [2.449, 2.246, 18.235], [9.363, 5.587, 19.055], [6.986, 0.244, 23.184], [7.872, 2.735, 14.722], [4.179, 0.247, 23.132], [1.74, 3.748, 23.19], [10.806, 7.247, 21.656], [9.23, 1.969, 18.987], [1.575, 7.247, 17.748], [10.805, 3.744, 21.664], [4.255, 6.096, 13.933], [9.396, 5.497, 21.172], [9.433, 7.248, 23.125], [4.148, 5.492, 21.172], [2.89, 8.999, 22.753], [4.146, 1.999, 21.177], [5.553, 3.741, 21.663], [10.453, 1.605, 17.285], [6.67, 5.49, 21.373], [8.872, 1.438, 15.76], [8.264, 7.325, 18.496], [7.293, 0.419, 16.096], [8.514, 8.191, 14.18], [3.153, 8.617, 17.317], [4.946, 3.782, 19.452], [10.521, 5.827, 17.453], [5.89, 1.991, 17.949], [1.125, 3.848, 17.254], [2.02, 1.456, 14.78], [2.136, 2.99, 15.582], [5.673, 1.279, 14.576], [5.944, 8.85, 17.728], [9.23, 9.831, 14.568], [1.451, 5.107, 14.538], [7.041, 4.294, 14.957], [3.217, 7.523, 14.172], [7.852, 4.213, 19.296], [1.86, 7.38, 15.463], [1.757, 7.318, 12.985], [3.612, 9.687, 16.003], [2.958, 0.018, 19.206], [6.366, 0.172, 17.627]]}, "run_times": ["melt and quench of 2 cells with the learned potential PET-MAD, 64 runs (164 atoms): 3,118 to 6,490 s each on 4 vCPUs (AMD EPYC).", "r²SCAN relaxation in VASP, 128 runs (164 atoms): 824 to 10,440 s each on 16 vCPUs (AMD EPYC, Intel Xeon).", "HSE06 single point in VASP, 4 runs (164 atoms): 1,146 to 2,116 s each on 16 vCPUs (AMD EPYC)."]}